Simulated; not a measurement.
{"formula": "CsInO", "space_group": "Cmce", "property": "optical response and colour of a metal", "method": {"name": "r²SCAN+rVV10", "program": "dft", "known_error": "In our tests on 21 metals, its reflectance near 633 nm missed the measured one by 4 percentage points in the median, but by 19 to 28 in copper, TiN and AuAl₂, and in an earlier test by 38 in VN."}, "notes": ["The spectrum is that of independent particles, without local fields or spin–orbit coupling. The free electrons' damping isn't calculated, but taken as 0.1 eV. The transitions between bands are smeared by 0.1 eV, and their lifetimes, which would smooth peaks and dips, are left out."], "caution": "Some of these results are doubtful; see the notes after them.", "structure": {"cell": {"a": 5.629, "b": 13.262, "c": 8.433}, "sites": [["Cs", "8f", 0, 0.1764, 0.0911], ["In", "8f", 0, 0.0448, 0.6714], ["O", "8f", 0, 0.1029, 0.4354]], "relaxed_in": "r²SCAN+rVV10", "starting_structure": "a calculated one from the Open Quantum Materials Database"}, "values": {"unscreened_plasma_energy_of_free_electrons_eV": null, "polarisation_of_plasmon_and_onset": "none, as they are those of the mean ε", "lowest_plasmon_eV": null, "interband_onset_eV": null, "reflectance_percent": {"450 nm": 30, "550 nm": 35, "633 nm": 36, "650 nm": 36}, "permittivity_at_633_nm": {"ε1": 1.3, "ε2": 1.4}, "interband_ε2": {"0.5 eV": 21, "0.75 eV": 13, "1 eV": 7.8, "1.25 eV": 6.4, "1.5 eV": 3.8, "2 eV": 1.3, "3 eV": 0.99, "5 eV": 4.5}, "colour_CIELAB": {"L*": 66, "a*": -2, "b*": 7, "C*": 7}, "sunlight_absorbed_by_an_opaque_piece_percent": 67, "daylight_through_a_10_nm_film_percent": 74, "width_of_hyperbolic_range_eV": 1.44, "absorption_of_a_small_sphere_in_water_um2_per_um3": {"400 to 700 nm": 25, "700 to 1350 nm": 3.4}, "mean_interband_ε2_from_800_to_2500_nm": 9.5}, "ground_state": {"method": "r²SCAN+rVV10", "program": "dft", "energy_above_hull_meV_per_atom": 0, "magnetic_order": "none"}, "notes_on_the_results": {"notes": ["A reflectance is a flat surface's at normal incidence, and the colour is that of its mirror reflection in daylight. They and ε are means over polarisations. The film is free-standing, and the sunlight is AM1.5G. The sphere is far smaller than the wavelength, and a value for a range is a mean over photon energy.", "The crystal is so anisotropic that the film is calculated from the whole tensor of ε, and not from its mean. The film's value is the daylight that passes through flat grains which are much wider than the wavelength, averaged over all their orientations, for unpolarised light that falls face on. A single crystal 10 nm thick would pass 57 to 89%, depending on its orientation. A film whose grains are far smaller than its thickness would pass 70%, by Bruggeman's effective medium. We haven't tested either model of the grains against a measured film, and grains of a size between them can give a value outside both.", "In this method it is a semimetal, whose few free carriers depend on how the Fermi level is smeared. Their plasma energy comes out about 1.0 eV (1.7 along a, 0.2 along b and 0.3 along c), which is too rough to count as a value, and the plasmon gets none either.", "Up to 8 eV, the mean ε₂ of the transitions between bands has a local peak of 6.9 at 4.3 eV. It is already over 1 at 0.3 eV, the lowest energy that is looked at, so no onset is given. But it falls under 1 higher up. Counting only energies below 5 eV, it stays there longest from 2.19 eV, and that stretch ends at 3.01 eV.", "At 633 nm, by axis, ε is −6.7 + 3.1i along a, 5.4 + 0.34i along b and 5.1 + 0.79i along c. Depending on the polarisation, it reflects 76% along a, 16% along b and 15% along c, a contrast of 61 points.", "Between 0.5 and 5 eV, a small sphere of it in water absorbs with its most prominent peak at 2.38 eV, where its cross-section for each volume is 56 μm² per μm³ and ε is −3.2 + 1.5i for the polarisation that absorbs most. The sphere's plasmon needs ε₁ near −3.5 and a small ε₂.", "From 1.40 eV to 2.84 eV the crystal is hyperbolic: ε₁ is negative for one polarisation and positive for another, and in both larger in size than ε₂. The loss matters least at 2.16 eV, where ε is −4.8 + 2.1i along a, 5.6 + 0.32i along b and 5.3 + 0.73i along c. Its lower end is set by the negative ε₁, and just beyond it ε is −14 + 14i along a. Its upper end is set by the negative ε₁, and just beyond it ε is −0.95 + 0.97i along a.", "The remaining notes are on the crystal's structure and ground state.", "Learned potentials relaxed some other structures of this formula and put them higher, and DFT didn't calculate them, so one may still be lower.", "The ground state's bands, in r²SCAN+rVV10, touch or overlap only slightly, and that functional can close a real gap."]}, "run_times": {"this_property": ["r²SCAN+rVV10 single point with independent-particle optics (12 atoms, 192 k-points, 96-point k-mesh for the optics, 143 bands, k·p interpolation between the k-points): 35 s on 16 vCPUs (AMD EPYC)."]}}